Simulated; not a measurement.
{"film": "amorphous In–Ga–Zn oxide (In:Ga:Zn = 2:1:3)", "defect": "one added O", "series": "Added O atoms in amorphous In–Ga–Zn oxide (In:Ga:Zn = 2:1:3), from site to site", "method": "Plane-wave PAW DFT in our DFT code, at the one k-point (¼, ¼, ¼) and at the film's own fixed lattice. r²SCAN found the structures, with the middle of a smooth cutoff at 330 eV in the searches and then at 540 eV. HSE06, DD-PBE0 and HISS are single points at those structures, at 510 eV. DD-PBE0 has 1/ε∞ = 0.26 of exact exchange, by the film's calculated ε∞, and HISS is a double range-separated hybrid. An even number of electrons was relaxed without spin, and then tested for a lower magnetic state in r²SCAN, but in the hybrids only at a peroxide's saddles with a narrow gap. \"HSE06, relaxed\" is no single point, but has each structure converged again in HSE06. At each charge DFT relaxed starting structures about the site. Where a first round of those gave a form of the wanted sort, with an even number of electrons, a learned potential proposed more. The lowest form of that sort was taken, which needn't be the lowest in the cell. Where hops were searched, it then settled, step by step, into any lower minimum that it reaches with its charge kept, either over less than 0.2 eV or, if that minimum is no hop away, by a way no higher than its lowest hop. The film wasn't annealed about it. At −2 the added O is an oxide ion like the rest, and is taken to be the one that is left over when all O are matched to the perfect film's sites by the least movement. At 0 two O are bonded, as a peroxide. The first starts lay within about 3.5 Å of the chosen O, and were followed wherever they relaxed to. The charge −1, which has one hole within 4.2 Å of the added O, was searched from their forms. A single hole counts as trapped if two atoms have at least 0.45 of its spin in r²SCAN, by Hirshfeld's moments. r²SCAN tends to spread a hole, and to distort the film too little about it. It may find none where a hybrid would, and the hybrids' single points may bind one too weakly. That, or a missed form, would make the correlation energy U too low. So a hole was also relaxed in HSE06 directly, with the metals pushed back from one O near the defect, and the spin set there. It began from r²SCAN's lowest minimum, or from the form with no hole, and r²SCAN's starts may include its result. In \"HSE06, relaxed\", levels and comparisons between sites take the lower of the two forms, unless that hole went over 4.2 Å away. Where it's over 0.1 eV the lower, those comparisons leave out the other methods' values that involve this charge, as a film's means always do. They leave out those values in every method where HSE06's hole didn't stay at the defect, and r²SCAN's lies over 0.2 eV above one that spread or went elsewhere. A formation energy has the Fermi level at the same method's conduction edge, counts O from ½O₂ at rest, and has Kumagai and Oba's correction for a charge's images. A level (q/q′) is the Fermi level at which those charges' lowest forms tie. Unless they say otherwise, levels are counted from the same method's conduction edge in the perfect cell, with its atoms at rest, so a positive one is in the band. The valence edge is that cell's highest filled level, and a level under it means that the holes would rather be in the band. Two charges' forms may lie at different places, and what is calculated from both then includes the energy of that move. The edges are from a 2×2×2 mesh through Γ. Electrons that spread over more than a quarter of the atoms are the band's, and give no value. Atoms' charges and spins, lengths and harmonic wavenumbers are r²SCAN's, the last with all but the defect's own atoms held. A free energy adds the ideal gases, those atoms' modes and an O₂'s spin states, less the chosen O's three modes for each O of the film that those atoms include or replace, and no other change in the film's vibrations or edges. To see whether the glass itself had relaxed, each of r²SCAN's forms was undone and relaxed, which can miss a gain. A form one hop away wasn't, and may include one. It's the end of a hop that was recorded, and others may end lower. In, Ga and Zn count as bonded to O, F or N within 2.65, 2.35 and 2.5 Å, and to Cl within 0.35 more. Two anions are bonded within 2.1 Å, or 2.3 with Cl. A metal's count of O leaves out an added O₂. Its bond to O is broken or made if it passes that length by 0.15 Å on both sides. Coordinates are in Å from the middle of the defect's anions, or from the O that has most of a lone hole, as are a form's distances to the chosen site and to other forms. The film's change leaves out any atom that is added or taken out, with its bonds.", "film's_making": "The film is modelled by 7 cubic, periodic and stoichiometric cells of 162 atoms, with no surface and no hydrogen of their own. A learned potential cooled each from a melt, at 10 K/ps from 1,900 to 700 K, at no pressure. 3 more of this film's cells were dropped for beginning to crystallise. r²SCAN relaxed the cells to zero pressure, though a cube keeps a shear stress of about 1 GPa, and aged them: it put a vacancy (neutral, and +2) or a proton at each O, or a hydride beside each metal atom, relaxed, undid that and relaxed again, and kept any form that was over 0.04 eV lower with no O–O or metal–metal bond. A wider search can still find lower ones. A sputtered or ALD film isn't made so, and its structure may differ.", "known_errors": "At 30 sites of ten such defects in three compositions, r²SCAN's search was repeated with up to twice the starts and other random shakes. Of their 55 forms, 51 kept their energy within 0.05 eV. The other four differed by 0.3 to 0.5 eV (20 to 35% of r²SCAN's mean gap), two each way, so a search can miss a lower form. In cells four times as large, relaxed again in r²SCAN at the lower cutoff and with no new search, 55 formation energies moved by 0.13 eV, and 39 levels by 0.12 (root mean squares; both about 9% of that gap). Those of charged added O, of two holes and of two trapped electrons moved by up to 0.5. At the same structures, 16 r²SCAN levels differed in VASP by 0.04 eV, and 47 formation energies by 0.08 (root mean squares; 3 and 6% of that gap). From each method's conduction edge, 27 two-electron levels of added O, and of N, F or Cl in an O's place, lay on average 0.60 eV higher in r²SCAN than in the RPA with G₀W₀'s edge, and 0.42 higher in HSE06 (20 and 14% of G₀W₀'s gap). DD-PBE0's and HISS's differed from the RPA's by 2 and 4% of it (root mean squares).", "lab_check": "No energy or level of this defect in an amorphous film was compared with a measurement, so those and their trends with composition are unchecked. We found no sound measured energy of a peroxide of In, Ga or Zn. In crystals, the enthalpies of making Li₂O₂, SrO₂ and BaO₂ from their metals' oxides and O₂ were compared with measured ones, at 298 K and with r²SCAN's harmonic modes. HSE06's were too high by 0.29 eV for each added O (a root mean square; 49% of their size), which misses our bar of 0.2 eV, DD-PBE0's by 49%, HISS's by 41% and r²SCAN's by 27%. HSE06's changes between metals were off by 17% of the measured changes, within our bar of 50%. HSE06's gap of amorphous InGaZnO₄ is 21% under measured ones, and DD-PBE0's and HISS's are 8 to 9% over.", "cell": {"atoms": "In24 Ga12 Zn36 O90", "side_Å": 12.71, "film's_density_g/cm³": 6.06}, "site": "cell 5, site 88, an O that was chosen at random, apart from its cell's others, though its defect then led to a lower form of the cell", "cell's_gap_eV": {"r²SCAN": 1.11, "HSE06": 2.21, "DD-PBE0": 3.0, "HISS": 3.12, "HSE06, relaxed": 2.24}, "calculated_static_permittivity_in_the_correction": 14.4, "charges": [{"charge": "0", "starting_structures": "48", "it_is": "a peroxide ion", "bonds": ["O–O at 1.490 Å"], "its_anions": [{"atom": "O", "its_metals_(and_how_many_O_each_has)": "Zn at 1.95 Å (4 O), Zn at 2.13 Å (4 O), In at 2.24 Å (6 O)", "Bader_charge_e": -0.73}, {"atom": "O", "its_metals_(and_how_many_O_each_has)": "Zn at 2.02 Å (4 O), Ga at 2.16 Å (5 O), Zn at 2.47 Å (5 O)", "Bader_charge_e": -0.72}], "from_the_chosen_site_Å": 2.68, "film's_change": {"furthest_move": "O by 0.41 Å", "bonds_broken": "1 Zn–O"}, "atoms_within_3.5_Å_xyz": "O 0.55 0.32 0.38; O -0.55 -0.32 -0.38; Zn 0.47 -0.99 -1.99; Zn 0.22 2.20 -0.57; Zn 2.32 -0.39 -0.03; Ga -2.00 -1.64 0.52; In 0.08 1.41 2.28; O -1.07 2.41 0.81; O -0.61 -2.39 1.45; Zn -2.65 1.65 0.04; Zn -2.28 -0.31 -2.15; O 2.38 -0.83 -1.91; O -3.12 -0.13 0.88; O -0.65 -0.19 -3.24; O -2.27 -2.03 -1.32; O 2.39 -2.15 0.98; O 2.17 2.32 -1.20; O 0.66 -2.85 -1.78", "its_own_atoms'_wavenumbers_cm⁻¹": [847, 538, 416, 278, 260, 248], "formation_energy_eV": {"r²SCAN": 0.67, "HSE06": 0.82, "DD-PBE0": 0.81, "HISS": 0.74, "HSE06, relaxed": 0.81}, "to_add_for_a_free_energy_eV": {"against": "0.2 bar of O₂"}}, {"charge": "−1", "starting_structures": "31, of which 12 spread the hole over many atoms and 14 trapped their charge on other atoms", "its_anions": [{"atom": "O", "its_metals_(and_how_many_O_each_has)": "Ga at 2.06 Å (5 O), Zn at 2.08 Å (4 O), In at 2.21 Å (5 O)", "Bader_charge_e": -0.96, "spin": 0.57}], "atoms_with_at_least_0.1_of_the_hole's_spin": [{"atom": "O", "its_metals_(and_how_many_O_each_has)": "Ga at 2.06 Å (5 O), Zn at 2.08 Å (4 O), In at 2.21 Å (5 O)", "Bader_charge_e": -0.96, "spin": 0.57, "is_the_defect's_own_atom": true}, {"atom": "O", "its_metals_(and_how_many_O_each_has)": "Zn at 2.00 Å (4 O), Zn at 2.01 Å (5 O), Zn at 2.08 Å (4 O), In at 2.13 Å (5 O)", "Bader_charge_e": -1.17, "spin": 0.21, "from_the_first_Å": 2.42, "is_the_defect's_own_atom": false}], "from_the_chosen_site_Å": 6.21, "film's_change": {"furthest_move": "Zn by 1.75 Å", "move_over_0.5_Å": "5 Zn, 1 Ga and 3 O", "bonds_broken": "1 In–O, 1 Ga–O and 6 Zn–O", "bonds_made": "1 Ga–O and 7 Zn–O"}, "atoms_within_3.5_Å_xyz": "O 0.00 0.00 0.00; Ga -1.78 0.61 0.84; Zn 1.92 0.56 0.57; In 0.00 -1.97 -1.00; O -0.05 -0.36 -2.40; Ga 0.04 -1.34 2.29; O 1.01 0.25 2.51; O 0.63 -2.46 0.95; O -0.92 2.16 1.42; O -2.66 0.23 -0.75; O -1.69 -0.81 2.06; Zn 1.09 1.38 -2.24; O 2.15 2.08 -0.67; O 3.03 -1.02 0.59; Zn -1.76 0.62 -2.80", "formation_energy_eV": {"r²SCAN": 0.41, "HSE06": 0.71, "DD-PBE0": 0.37, "HISS": 0.32, "HSE06, relaxed": 0.66}, "of_which_the_images'_correction_in_r²SCAN_eV": -0.01, "the_hole_as_it_relaxed_in_HSE06_directly,_with_that_method's_lengths_and_spins": {"its_anions": [{"atom": "O", "its_metals_(and_how_many_O_each_has)": "Ga at 2.12 Å (5 O), Zn at 2.13 Å (4 O), In at 2.23 Å (5 O)", "spin": 0.75}], "atoms_with_at_least_0.1_of_the_hole's_spin": [{"atom": "O", "its_metals_(and_how_many_O_each_has)": "Ga at 2.12 Å (5 O), Zn at 2.13 Å (4 O), In at 2.23 Å (5 O)", "spin": 0.75, "is_the_defect's_own_atom": true}, {"atom": "O", "its_metals_(and_how_many_O_each_has)": "Zn at 1.99 Å (5 O), Zn at 2.01 Å (4 O), Zn at 2.07 Å (4 O), In at 2.12 Å (5 O)", "spin": 0.13, "from_the_first_Å": 2.43, "is_the_defect's_own_atom": false}], "from_the_chosen_site_Å": 6.24, "from_the_other_charges'_forms_Å": {"0": 8.0, "−2": 0.3}, "film's_change": {"furthest_move": "Zn by 1.75 Å", "move_over_0.5_Å": "5 Zn, 1 Ga and 3 O", "bonds_broken": "2 In–O, 1 Ga–O and 6 Zn–O", "bonds_made": "1 Ga–O and 6 Zn–O"}, "formation_energy_eV": {"HSE06, relaxed": 0.66}}}, {"charge": "−2", "starting_structures": "39", "it_is": "an oxide ion", "its_anions": [{"atom": "O", "its_metals_(and_how_many_O_each_has)": "Ga at 1.94 Å (5 O), Zn at 2.01 Å (4 O), In at 2.13 Å (5 O), Ga at 2.15 Å (5 O)", "Bader_charge_e": -1.33}], "from_the_chosen_site_Å": 6.31, "film's_change": {"furthest_move": "Zn by 1.71 Å", "move_over_0.5_Å": "5 Zn, 2 Ga and 3 O", "bonds_broken": "1 In–O, 1 Ga–O and 7 Zn–O", "bonds_made": "1 Ga–O and 6 Zn–O"}, "atoms_within_3.5_Å_xyz": "O 0.00 0.00 0.00; Ga -1.70 0.70 0.61; Zn 1.85 0.71 0.34; In 0.05 -1.69 -1.29; Ga 0.08 -1.13 1.83; O 0.77 -2.39 0.61; O 1.04 0.40 2.37; O -1.73 -0.71 1.86; O -0.90 2.29 1.20; O -0.01 -0.18 -2.76; O -2.65 0.39 -0.96; Zn 1.12 1.50 -2.53; O 3.03 -0.84 0.37; O 2.15 2.22 -0.93", "its_own_atoms'_wavenumbers_cm⁻¹": [563, 492, 358], "formation_energy_eV": {"r²SCAN": -0.65, "HSE06": -0.79, "DD-PBE0": -1.49, "HISS": -1.68, "HSE06, relaxed": -0.86}, "of_which_the_images'_correction_in_r²SCAN_eV": 0.21, "to_add_for_a_free_energy_eV": {"against": "0.2 bar of O₂"}}], "between_the_charges'_forms_in_r²SCAN_Å": {"0 and −1": 7.9, "0 and −2": 8.0, "−1 and −2": 0.3}, "levels_from_the_conduction_edge_eV": {"(0/−2)": {"r²SCAN": -0.66, "HSE06": -0.81, "DD-PBE0": -1.15, "HISS": -1.21, "HSE06, relaxed": -0.84}, "(0/−1)": {"r²SCAN": -0.26, "HSE06": -0.11, "DD-PBE0": -0.44, "HISS": -0.42, "HSE06, relaxed": -0.15}, "(−1/−2)": {"r²SCAN": -1.07, "HSE06": -1.51, "DD-PBE0": -1.86, "HISS": -1.99, "HSE06, relaxed": -1.52}}, "those_levels_over_the_valence_edge_eV": {"(0/−2)": {"r²SCAN": 0.45, "HSE06": 1.4, "DD-PBE0": 1.85, "HISS": 1.91, "HSE06, relaxed": 1.4}, "(0/−1)": {"r²SCAN": 0.85, "HSE06": 2.1, "DD-PBE0": 2.56, "HISS": 2.7, "HSE06, relaxed": 2.09}, "(−1/−2)": {"r²SCAN": 0.04, "HSE06": 0.71, "DD-PBE0": 1.15, "HISS": 1.12, "HSE06, relaxed": 0.72}}, "correlation_energy_U,_the_second_electron's_level_less_the_first's_eV": {"r²SCAN": -0.81, "HSE06": -1.39, "DD-PBE0": -1.41, "HISS": -1.58, "HSE06, relaxed": -1.36}, "stablest_of_these_charges_at_the_conduction_edge,_before_any_hop": {"r²SCAN": "−2", "HSE06": "−2", "DD-PBE0": "−2", "HISS": "−2", "HSE06, relaxed": "−2"}, "those_methods_agree_on_it": true, "notes": ["Adding this defect and undoing it lowered the cell by 0.33 eV in r²SCAN, so the search began again from the lower cell, in which the chosen O may have moved, and all values are counted from that.", "At charge −2, this is the form into which it settled while its hops were searched, 0.23 eV under the first search's lowest in r²SCAN.", "At charge −1, r²SCAN's search also reached a form that is 0.22 eV lower, but isn't counted, as it traps its charge on other atoms.", "At charge −1, r²SCAN's search also reached a form that is 0.15 eV lower, but isn't counted, as it spreads its hole over many atoms."], "note_on_the_runs": "A run of rough relaxations has up to four, with the time of all and the steps of the longest.", "run_times": ["rough r²SCAN relaxations of a search, in our DFT code, 117 runs (162 to 163 atoms): 94 to 1,882 s each on 4 vCPUs (AMD EPYC, AMD EPYC 9755, Intel Xeon).", "relaxations with a learned potential, and not DFT, 6 runs (163 atoms): 6 to 8 s each on one shared H100.", "r²SCAN relaxation and single point, in our DFT code, 13 runs (162 to 163 atoms): 134 to 1,463 s each on 8 vCPUs (AMD EPYC, AMD EPYC 9755, Intel Xeon).", "single points in HSE06, DD-PBE0, HISS, with the search for lower states, in our DFT code, 7 runs (162 to 163 atoms): 38 to 136 s each on one H100.", "HSE06 relaxation and single point, in our DFT code, 13 runs (162 to 163 atoms): 22 to 138 s each on one H100.", "r²SCAN force constants by finite differences, in our DFT code, 4 runs (162 to 163 atoms): 231 to 1,112 s each on 8 vCPUs (AMD EPYC 9755, Intel Xeon).", "the molecule O₂ in each method, in our DFT code (2 atoms): 46 s on one H200.", "rough r²SCAN relaxations of a search, in our DFT code (162 atoms): 36 s on 8 vCPUs (AMD EPYC).", "single points in r²SCAN, HSE06, DD-PBE0, HISS, with the search for lower states, in our DFT code (162 atoms): 200 s on one H100.", "single points in HSE06, with the search for lower states, in our DFT code (162 atoms): 39 s on one H100."]}